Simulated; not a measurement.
{"formula": "Pd14AgGe", "space_group": "Amm2", "property": "magnetic ground state among collinear orders", "method": {"name": "r²SCAN", "program": "dft", "known_error": "On metals with no moment on V to Ni or in an f shell in our tests, it told rightly whether a magnet has a net moment or is an antiferromagnet in 4 of 7, gave moments to 7 of 18 that have no magnetic order, and made weak magnets' moments several times too large. Its competing phases and elements may have used any of our builds. Put on one zero, their energies agreed within 0.13 meV per atom in nine of ten, but about one magnetic run in fifty ended in another state."}, "notes": ["The moments are spins alone, and a site's is that within a sphere whose radius is about 0.4 of its atom's shortest bond.", "A label such as Pd1 counts that element's sites, in the structure's order."], "caution": "Some of these results are doubtful; see the notes after them.", "structure": {"cell": {"a": 9.052, "b": 5.597, "c": 9.503}, "sites": [["Pd", "2a", 0, 0, 0], ["Pd", "2a", 0, 0, 0.4995], ["Pd", "4c", 0.2465, 0, 0.1703], ["Pd", "4c", 0.2526, 0, 0.6705], ["Pd", "4d", 0, 0.2488, 0.7505], ["Pd", "4e", 0.5, 0.2493, 0.0931], ["Pd", "8f", 0.2542, 0.2456, 0.9194], ["Ag", "2b", 0.5, 0, 0.3408], ["Ge", "2b", 0.5, 0, 0.8453]], "relaxed_in": "r²SCAN", "starting_structure": "a calculated one from the Alexandria database"}, "values": {"magnetic_order": "ferromagnetic", "kind_of_order_is_decided_in_this_method": false, "net_moment_μB_per_formula_unit": 3.12, "magnetisation_T": 0.15, "site_moments_μB": {"Pd1": 0.33, "Pd2": 0.29, "Pd3": 0.26, "Pd4": 0.22, "Pd5": 0.35, "Pd6": 0.13, "Pd7": 0.19}, "spin_polarisation_at_fermi_level_percent": -55, "list_of_orders": [{"order": "parallel spins", "energy_meV_per_magnetic_atom": 0}, {"order": "spins opposed in all of the Pd4–Pd4 pairs at 4.48 Å (0.2 μB on only 2/3 of the Pd)", "energy_meV_per_magnetic_atom": 1.7}, {"order": "no moments", "energy_meV_per_magnetic_atom": 5.7}]}, "ground_state": {"method": "r²SCAN", "program": "dft", "energy_above_hull_meV_per_atom": 56}, "notes_on_the_results": {"notes": ["By their coarse meshes of k-points, the list's energies can be several meV off.", "The polarisation is averaged over about 0.1 eV, and is negative since it favours the minority spin.", "The magnetic order is undecided, since the lowest states are too close to rank with confidence. One of them has opposed spins and no net moment, and the values are for another. DFT often gives a metal weak moments that the real one lacks, so this one's may not be real.", "This is the lowest state found from 41 collinear starts. The list's distances and energies, per magnetic atom, are from rougher runs with fewer k-points, on the structure relaxed from parallel spins. The atoms that count as magnetic here are 6/7 of the Pd."]}}